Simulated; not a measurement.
{"formula": "BaAsSe2", "space_group": "C2", "property": "effective masses", "method": {"name": "r²SCAN+rVV10 without spin–orbit coupling or phonons, as the bare bands' conductivity masses, averaged over each edge's carriers at 300 K", "program": "The DFT code and BoltzTraP2 26.3.1", "known_error": "In our tests against HSE06 with spin–orbit coupling, r²SCAN's mean masses were 8% off for the electrons of 12 semiconductors and 13% off for the holes of nine, which were mostly too light."}, "notes": ["A carrier's mass is the harmonic mean over directions.", "The distance to the next band is the least at one k-point, among the states within 0.1 eV of the edge.", "Coordinates of k are in the reciprocal axes of the conventional cell.", "The remaining notes are on the crystal's structure and ground state.", "The gap in r²SCAN+rVV10 is typically 20 to 30% too narrow, by our tests."], "values": {"electron_mass_mₑ": 0.41, "electron_masses_by_direction_mₑ": {"at 3° from a": 0.26, "along b": 0.37, "at 3° from the normal to the ab plane": 1.5}, "electron_density_of_states_mass_mₑ": 0.78, "effective_density_of_conduction_states_at_300_K_per_cm3": 1.7e+19, "conduction_bottom_at": "zone-boundary point k = (0.5, 0.5, 0)", "distance_to_the_next_conduction_band_eV": 0.92, "hole_mass_mₑ": 0.88, "hole_masses_by_direction_mₑ": {"normal to the bc plane": 0.47, "along b": 1.2, "along c": 2.5}, "hole_density_of_states_mass_mₑ": 1.5, "effective_density_of_valence_states_at_300_K_per_cm3": 4.8e+19, "valence_top_at": "Γ", "distance_to_the_next_valence_band_eV": 0.15}, "structure": {"cell": {"a": 12.463, "b": 6.481, "c": 6.125, "beta": 91.24}, "sites": [["Ba", "4c", 0.1818, 0, 0.2499], ["As", "4c", 0.0172, 0.5357, 0.6987], ["Se", "4c", 0.0799, 0.879, 0.7483], ["Se", "4c", 0.1743, 0.5029, 0.2437]], "relaxed_in": "r²SCAN+rVV10", "starting_structure": "a calculated one from the Alexandria database"}, "ground_state": {"method": "r²SCAN+rVV10", "program": "dft", "energy_above_hull_meV_per_atom": 77, "magnetic_order": "none"}, "run_times": {"this_property": ["r²SCAN+rVV10 single point with band energies, 5 runs (8 atoms, 48 k-points): from 10 s (bands at 72 k-points) to 22 s (bands at 320 k-points) on 16 vCPUs (AMD EPYC), summing to 84 s.", "BoltzTraP2, band interpolation and Boltzmann transport (8 atoms, 4 bands, 585 irreducible k-points): 7 s on 4 vCPUs (AMD EPYC).", "Together these used 23 vCPU-minutes."]}}